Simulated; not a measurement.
{"material": "amorphous SiO₂/largely crystalline HfO₂ with an oxide layer of 75% Sn and 25% Ga", "family": "dipole layers between amorphous silica and largely crystalline hafnia", "design": {"dopant": "Sn", "codopant": "Ga", "share": 25}, "added_cations_1e14_per_cm2": {"Ga": 1.81, "Sn": 5.44}, "method": "Learned potentials made this structure. NEP89 quenched the two films, and PET-MAD relaxed them, and then, with every mass set to 25 u, melted the middle of the stack at 5000 K, held it at 3200 K for 4.5 ps, cooled it to 1400 K in 9 ps and then to 100 K, and relaxed it. r²SCAN at 500 eV (PAW, Γ point, dipole correction) then relaxed it for up to 12 steps, towards 0.12 eV/Å. Atoms tagged 0 stayed where the potentials put them, and those tagged 2 moved as one body. The undoped stacks' and crystalline oxides' values were calculated beforehand in the DFT code, with the same PAW files. A threshold shift is the vacuum step of a blank, which is the same stack with a layer of HfO₂, less this stack's.", "check_against_measurements": "This method missed its check: for six elements, differences between mean shifts were 0.32 V off, where 0.25 was allowed and predicting no change gives 0.44. That supports a large change's direction, and not its size. The other quantities are unchecked. No measured shift was compared for Ga. No measured shift was compared for Sn.", "limits": "There is no silicon channel, gate metal or fixed charge, and the layer was put at the interface by hand. The potentials have no explicit long-range electrostatics. PET-MAD's energies favour large dipoles more than r²SCAN's do, so it probably exaggerates differences between layers. The slab's free faces can set its gap. The melt's height is fixed by an assumed volume for each oxide, which the added thickness mostly repeats.", "note": "This is one small glass. Its step scatters from glass to glass by 0.6 to 1.2 V, depending on the layer, so only the mean of many is a prediction. A state's shares are as the DFT code divides it among the atoms, and another division would give other shares.", "zero_of_the_shifts": "The blank only adds HfO₂ to HfO₂, which should shift nothing, yet its vacuum step lies 0.26 ± 0.05 V from that of the stack with no layer, for an unknown cause. So the zero of these shifts is unsure by about that much, and those from the blank were mostly more negative than the measured ones.", "threshold_shift_of_all_cells_V": {"mean": 0.114, "standard_error": 0.069, "cells": 120, "mean_from_the_stack_with_no_layer": 0.375}, "r2SCAN": {"vacuum_step_hafnia_less_silica_eV": -2.483, "slab_gap_eV": 2.517, "highest_filled_state_shares": {"Si": 0.02, "O": 0.95, "Hf": 0.02, "Ga": 0.01, "Sn": 0.0}, "lowest_empty_state_shares": {"Si": 0.01, "O": 0.57, "Hf": 0.08, "Ga": 0.02, "Sn": 0.31}, "threshold_shift_V": 1.091, "largest_force_left_eV_per_angstrom": 0.12, "dopants": {"Ga": {"effective_coordination_number": 3.85, "oxygen_bond_angstrom": 1.849, "share_of_its_oxygens_on_Si": 0.38, "share_of_its_oxygens_on_Hf": 0.62}, "Sn": {"effective_coordination_number": 4.89, "oxygen_bond_angstrom": 2.02, "share_of_its_oxygens_on_Si": 0.21, "share_of_its_oxygens_on_Hf": 0.67}}, "Si_O_Si_bridges": 42, "oxygens_on_one_Si": 12, "O_O_bonds": 0}, "structure_from_the_learned_potentials": {"cell_angstrom": [10.5, 10.5, 29.0], "elements": "Si O O O O O O O O O Si Si O Si O O O O O Si O O Si Si Si O O Si O O O O O Si Si Si Si O O O Si O Si O O Si O Si O O O O O O O Si Si O O Si O Si Si O O Si O O O O O Si Hf Hf O Hf Hf O O O Hf O Hf O O O O O O O O O O O Hf Hf O O O O O O O O O O O Hf O O O Hf O Hf Hf O Hf O O Hf O Hf Hf O O Hf O O Hf O O Hf Hf O Hf O O O Hf O Hf O O Hf O O Ga Sn Ga Sn O O Sn O Sn O O O Sn O O Sn O O O O O", "tags": "01001000000011111010000110011010001111010101011010101011001001100001111011121212221222222221112211222112122112121211121212221112211121211112122111111111111111111111111", "positions_angstrom": [[1.001, 0.464, 6.157], [0.77, 9.028, 9.916], [0.733, 9.462, 5.53], [10.414, 1.648, 5.816], [0.583, 0.22, 13.052], [9.079, 9.995, 8.494], [3.467, 5.588, 7.369], [7.79, 6.24, 5.169], [2.524, 7.428, 5.544], [0.857, 7.606, 7.482], [3.625, 1.691, 6.621], [9.263, 5.832, 5.752], [0.355, 2.675, 12.372], [7.031, 9.551, 15.196], [3.794, 3.534, 15.54], [9.053, 4.249, 11.559], [7.224, 6.174, 11.882], [1.061, 4.887, 7.719], [0.334, 7.665, 14.778], [0.24, 6.236, 8.112], [2.949, 3.075, 7.107], [9.174, 3.035, 7.849], [0.988, 7.881, 5.879], [0.01, 4.238, 12.211], [2.698, 5.321, 10.789], [4.939, 6.402, 5.221], [7.831, 2.153, 5.791], [10.272, 1.181, 12.015], [2.444, 6.876, 10.31], [4.55, 7.909, 7.301], [4.978, 2.049, 9.766], [6.599, 3.22, 7.849], [0.977, 0.293, 7.763], [2.572, 4.368, 7.982], [7.632, 4.835, 11.103], [0.089, 10.305, 9.126], [0.756, 6.62, 13.619], [7.215, 9.109, 10.359], [10.41, 6.859, 5.159], [6.405, 8.052, 15.376], [3.802, 6.824, 6.336], [7.692, 2.295, 9.997], [9.294, 2.764, 6.225], [7.84, 4.864, 9.485], [5.089, 1.95, 5.953], [5.646, 8.634, 10.597], [2.928, 4.298, 9.544], [7.906, 3.385, 8.826], [3.92, 5.266, 11.815], [3.947, 0.714, 7.854], [6.067, 1.221, 11.835], [9.305, 6.053, 7.376], [10.417, 0.866, 10.397], [6.349, 5.993, 7.331], [1.306, 4.817, 11.445], [6.226, 2.353, 10.765], [7.565, 9.588, 8.825], [6.233, 4.165, 5.394], [0.717, 7.429, 12.179], [6.339, 5.727, 5.724], [6.504, 0.295, 8.599], [4.978, 0.572, 9.075], [0.968, 7.549, 10.563], [2.498, 0.951, 5.709], [7.126, 8.416, 7.806], [6.422, 2.822, 6.262], [9.533, 4.225, 5.499], [10.494, 6.551, 9.683], [5.553, 7.293, 9.622], [6.323, 3.868, 11.392], [4.636, 9.794, 10.029], [5.906, 7.376, 8.036], [1.953, 2.782, 19.687], [8.983, 2.705, 19.742], [8.999, 9.314, 18.369], [8.906, 7.027, 23.412], [5.39, 7.993, 19.7], [1.902, 8.282, 21.828], [3.664, 9.36, 20.215], [1.906, 0.307, 22.022], [3.655, 9.694, 22.311], [5.405, 8.282, 21.83], [7.225, 5.297, 18.416], [0.158, 5.878, 23.836], [3.655, 3.071, 23.783], [8.905, 5.555, 22.026], [0.155, 8.317, 23.784], [5.404, 3.031, 21.826], [7.151, 3.07, 23.782], [7.154, 8.32, 23.787], [3.656, 0.631, 23.836], [3.241, 8.643, 15.569], [5.415, 3.983, 18.184], [8.81, 1.093, 12.789], [3.655, 4.442, 22.311], [0.155, 9.692, 22.314], [3.495, 6.053, 16.673], [7.021, 10.29, 16.623], [0.156, 3.069, 23.781], [7.154, 0.63, 23.841], [1.906, 3.032, 21.826], [3.558, 6.865, 19.674], [0.199, 4.167, 20.077], [3.656, 5.88, 23.839], [0.16, 6.819, 19.98], [8.904, 8.282, 21.83], [5.407, 0.306, 22.022], [0.192, 0.164, 18.452], [7.103, 6.835, 19.912], [5.404, 5.556, 22.023], [8.88, 6.479, 18.16], [7.155, 9.692, 22.316], [1.996, 1.358, 18.15], [1.907, 7.027, 23.41], [5.433, 2.631, 19.76], [2.093, 4.308, 18.123], [9.914, 0.361, 14.672], [8.904, 0.306, 22.027], [5.595, 6.577, 17.964], [5.406, 1.777, 23.41], [9.005, 1.322, 18.173], [8.905, 1.778, 23.411], [5.405, 7.027, 23.412], [7.154, 5.881, 23.836], [3.628, 1.644, 20.068], [7.336, 0.166, 18.46], [0.236, 1.636, 19.95], [0.156, 0.63, 23.837], [1.906, 1.779, 23.41], [6.858, 2.906, 14.182], [0.279, 9.43, 20.156], [1.807, 7.998, 19.72], [7.154, 4.443, 22.311], [0.406, 10.142, 16.342], [0.156, 4.443, 22.311], [9.472, 2.119, 15.42], [7.222, 4.168, 20.115], [8.982, 3.952, 18.124], [8.882, 7.89, 19.721], [1.908, 5.557, 22.02], [0.108, 5.393, 18.366], [3.651, 8.321, 23.782], [8.904, 3.032, 21.828], [2.254, 4.756, 15.768], [6.19, 10.439, 14.182], [6.983, 9.373, 20.065], [9.066, 3.681, 16.166], [5.714, 4.007, 15.233], [7.003, 1.293, 13.336], [4.768, 7.678, 16.333], [3.7, 4.132, 20.193], [5.387, 1.099, 18.357], [5.382, 6.304, 12.572], [4.858, 9.001, 17.973], [3.628, 0.14, 18.594], [0.223, 4.642, 16.325], [2.139, 5.915, 14.193], [8.566, 9.477, 14.702], [3.884, 5.269, 18.514], [7.235, 1.657, 19.967], [5.203, 8.183, 12.077], [1.427, 8.412, 16.264], [1.231, 7.014, 17.719], [7.35, 4.553, 16.334], [10.324, 5.259, 13.484], [2.01, 9.335, 18.18], [5.267, 5.805, 14.468]]}, "structure_after_r2SCAN": {"cell_angstrom": [10.5, 10.5, 29.0], "elements": "Si O O O O O O O O O Si Si O Si O O O O O Si O O Si Si Si O O Si O O O O O Si Si Si Si O O O Si O Si O O Si O Si O O O O O O O Si Si O O Si O Si Si O O Si O O O O O Si Hf Hf O Hf Hf O O O Hf O Hf O O O O O O O O O O O Hf Hf O O O O O O O O O O O Hf O O O Hf O Hf Hf O Hf O O Hf O Hf Hf O O Hf O O Hf O O Hf Hf O Hf O O O Hf O Hf O O Hf O O Ga Sn Ga Sn O O Sn O Sn O O O Sn O O Sn O O O O O", "tags": "01001000000011111010000110011010001111010101011010101011001001100001111011121212221222222221112211222112122112121211121212221112211121211112122111111111111111111111111", "positions_angstrom": [[1.001, 0.464, 6.157], [0.779, 8.992, 9.91], [0.733, 9.462, 5.53], [10.414, 1.648, 5.816], [1.003, 0.194, 12.875], [9.079, 9.995, 8.494], [3.467, 5.588, 7.369], [7.79, 6.24, 5.169], [2.524, 7.428, 5.544], [0.857, 7.606, 7.482], [3.625, 1.691, 6.621], [9.263, 5.832, 5.752], [0.535, 2.644, 12.305], [7.624, 9.277, 15.033], [4.344, 3.35, 15.354], [9.183, 4.227, 11.582], [7.372, 6.166, 11.873], [1.061, 4.887, 7.719], [0.788, 7.528, 14.766], [0.24, 6.236, 8.112], [2.949, 3.075, 7.107], [9.174, 3.035, 7.849], [0.988, 7.881, 5.879], [0.158, 4.197, 12.19], [2.801, 5.318, 10.733], [4.939, 6.402, 5.221], [7.831, 2.153, 5.791], [10.555, 1.126, 11.93], [2.52, 6.859, 10.232], [4.55, 7.909, 7.301], [5.018, 2.021, 9.859], [6.599, 3.22, 7.849], [0.977, 0.293, 7.763], [2.572, 4.368, 7.982], [7.757, 4.799, 11.129], [0.115, 10.27, 9.093], [1.053, 6.483, 13.566], [7.219, 9.114, 10.362], [10.41, 6.859, 5.159], [7.043, 7.777, 15.285], [3.802, 6.824, 6.336], [7.72, 2.291, 10.003], [9.294, 2.764, 6.225], [7.885, 4.847, 9.512], [5.089, 1.95, 5.953], [5.654, 8.636, 10.595], [2.986, 4.261, 9.523], [7.906, 3.385, 8.826], [4.047, 5.253, 11.736], [3.947, 0.714, 7.854], [6.204, 1.189, 11.907], [9.305, 6.053, 7.376], [10.556, 0.876, 10.314], [6.349, 5.993, 7.331], [1.426, 4.824, 11.426], [6.29, 2.323, 10.829], [7.565, 9.588, 8.825], [6.233, 4.165, 5.394], [0.897, 7.358, 12.172], [6.339, 5.727, 5.724], [6.504, 0.295, 8.599], [4.982, 0.58, 9.086], [1.044, 7.514, 10.539], [2.498, 0.951, 5.709], [7.126, 8.416, 7.806], [6.422, 2.822, 6.262], [9.533, 4.225, 5.499], [10.534, 6.522, 9.696], [5.563, 7.291, 9.628], [6.443, 3.841, 11.489], [4.642, 9.799, 10.047], [5.906, 7.376, 8.036], [2.6, 2.483, 19.515], [9.618, 2.415, 19.56], [9.661, 9.02, 18.208], [9.563, 6.696, 23.239], [6.016, 7.692, 19.516], [2.56, 7.95, 21.654], [4.326, 9.065, 20.041], [2.563, -0.025, 21.849], [4.312, 9.362, 22.138], [6.062, 7.95, 21.656], [7.842, 5.024, 18.249], [0.815, 5.546, 23.662], [4.312, 2.739, 23.609], [9.562, 5.223, 21.853], [0.812, 7.986, 23.611], [6.061, 2.7, 21.653], [7.808, 2.738, 23.608], [7.812, 7.988, 23.614], [4.314, 0.299, 23.663], [3.826, 8.346, 15.379], [6.036, 3.681, 17.993], [9.146, 0.876, 12.724], [4.313, 4.111, 22.138], [0.812, 9.361, 22.141], [4.031, 5.824, 16.554], [7.699, 10.069, 16.437], [0.813, 2.738, 23.607], [7.811, 0.299, 23.667], [2.563, 2.701, 21.653], [4.184, 6.556, 19.519], [0.816, 3.858, 19.905], [4.313, 5.548, 23.665], [0.795, 6.508, 19.841], [9.562, 7.95, 21.656], [6.064, -0.025, 21.849], [0.838, -0.112, 18.294], [7.722, 6.526, 19.744], [6.061, 5.225, 21.85], [9.503, 6.199, 18.012], [7.812, 9.361, 22.143], [2.661, 1.071, 17.989], [2.564, 6.695, 23.236], [6.086, 2.33, 19.581], [2.697, 4.035, 17.979], [10.429, 0.138, 14.544], [9.561, -0.026, 21.854], [6.196, 6.275, 17.793], [6.063, 1.446, 23.236], [9.657, 1.035, 18.019], [9.562, 1.446, 23.238], [6.062, 6.696, 23.239], [7.811, 5.549, 23.663], [4.281, 1.342, 19.896], [8.001, -0.132, 18.288], [0.89, 1.344, 19.78], [0.813, 0.298, 23.663], [2.564, 1.448, 23.236], [7.375, 2.648, 14.165], [0.937, 9.124, 19.987], [2.433, 7.686, 19.549], [7.811, 4.112, 22.138], [1.032, 9.94, 16.181], [0.813, 4.112, 22.137], [10.024, 1.898, 15.297], [7.853, 3.857, 19.94], [9.567, 3.675, 17.934], [9.513, 7.588, 19.551], [2.565, 5.226, 21.846], [0.72, 5.104, 18.209], [4.308, 7.989, 23.608], [9.562, 2.7, 21.654], [2.799, 4.566, 15.587], [6.685, 10.117, 14.063], [7.638, 9.052, 19.88], [9.619, 3.498, 15.95], [6.25, 3.866, 15.08], [7.366, 1.056, 13.243], [5.36, 7.37, 16.127], [4.357, 3.829, 20.017], [6.045, 0.789, 18.204], [5.518, 6.263, 12.485], [5.474, 8.697, 17.784], [4.284, -0.158, 18.419], [0.816, 4.388, 16.173], [2.469, 5.743, 14.055], [9.134, 9.202, 14.481], [4.499, 4.969, 18.339], [7.884, 1.349, 19.803], [5.245, 8.148, 12.081], [2.034, 8.185, 16.133], [1.806, 6.762, 17.576], [7.929, 4.419, 16.141], [10.542, 5.175, 13.507], [2.654, 9.052, 18.016], [5.628, 5.685, 14.39]]}, "run_times": ["melt and quench of 2 cells with the learned potential PET-MAD, 64 runs (167 atoms): 2,105 to 6,058 s each on 4 vCPUs (AMD EPYC, Intel Xeon).", "r²SCAN relaxation, 128 runs (167 atoms): 113 to 1,350 s each on 16 vCPUs (AMD EPYC, Intel Xeon).", "HSE06 single point, 4 runs (167 atoms): 551 to 1,048 s each on 16 vCPUs (Intel Xeon)."]}